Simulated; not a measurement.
{"formula": "BeZnSi2P4", "space_group": "I-4", "property": "point defect", "of": {"defect": "Al on Zn's site"}, "method": {"name": "r²SCAN supercell at one k-point, searched from several starting structures in PBEsol, corrected for its size, and set against HSE06's band edges", "program": "VASP 6.6.1, with our DFT code for the band edges and the permittivity, and pydefect 0.10.1 for the correction", "known_error": "Twenty donors' levels were 0.15 eV from measured ones on average, but the seven deeper than 0.1 eV were 0.4 off and the worst 1.4; formation energies were 0.5 eV off for Schottky and Frenkel pairs, nearly all in halides, and a like calculation of neutral oxygen vacancies was 0.8 eV off."}, "notes": ["Charges from +1 to −1 were calculated, in a supercell of 48 atoms whose images lie 9.8 Å apart. There, at one mean-value k-point, away from Γ, VASP relaxed nine defect structures with PBEsol, and then, with r²SCAN, the best at each charge that the defect held. A relaxation stops, often at its first step in the second functional, once it is predicted to gain under 4 meV more in the first or 8 meV in the second, and that gain is counted. One that runs out of steps may have up to 50 meV left. The size correction (after Kumagai and Oba) uses a static permittivity of 10.5 to 10.8 by axis.", "Only the nearest neighbours are listed, so longer bonds may be left out.", "The remaining notes are on the crystal's structure and ground state.", "The gap in r²SCAN is typically 20 to 30% too narrow, by our tests."], "caution": "Some of these results are doubtful; see the notes after them.", "values": {"host_band_gap_eV": 1.97, "stable_charges": [1, 0], "transition_levels": [{"charges": "+1/0", "above_valence_band_eV": 1.92, "below_conduction_band_eV": 0.05, "kind": "shallow donor"}], "formation_energy_with_fermi_level_at_valence_band_top_eV": {"+1": -1.05, "0": 0.86}, "formation_energy_with_fermi_level_in_mid_gap_eV": -0.07, "growth_for_these_energies": {"favours_the_defect": "most", "chemical_potentials_from_elements_at_0_K_eV": {"Al": -1.13, "Zn": -0.89}, "in_equilibrium_with": ["the phases into which the crystal would decompose, in its place", "solid ZnSiP₂ from the Materials Project", "solid AlP from the Materials Project", "solid SiP from the Materials Project"]}}, "structure": {"cell": {"a": 5.242, "c": 10.356}, "sites": [["Be", "2a", 0, 0, 0], ["Zn", "2c", 0, 0.5, 0.25], ["Si", "2b", 0, 0, 0.5], ["Si", "2d", 0, 0.5, 0.75], ["P", "8g", 0.2372, 0.2519, 0.8803]], "relaxed_in": "r²SCAN", "starting_structure": "a calculated one from the Open Quantum Materials Database"}, "ground_state": {"method": "r²SCAN", "program": "our DFT code", "energy_above_hull_meV_per_atom": 10, "magnetic_order": "none"}, "notes_on_the_results": {"notes": ["Aligned by the mean electrostatic potential, HSE06's valence-band top lies 0.33 eV below r²SCAN's, and its conduction-band bottom 0.07 eV above r²SCAN's, whose gap is 1.58 eV with the supercell's settings. Unless it is said below, a deep level stays put while those edges move, so its depth changes by that edge's shift.", "The level (+1/0) is shallow: no deeper state of its electron was found by a search that began in PBEsol, and a hydrogen-like model with a calculated band mass of 0.42 free-electron masses binds it by roughly 0.051 eV.", "At a charge of +1, it has 4 P at 2.35 Å, where Zn had 4 P at 2.34 Å.", "These energies put the crystal 10 meV per atom above its competing phases of other formulas, which is within the functional's error, so it is taken as level with them, which narrows the chemical potentials' range or fixes them.", "At a charge of −1 the extra electrons spread widely from each of the search's usual starting structures that settled in PBEsol, whose conduction band lies too low. So three distorted starting structures were relaxed again at a k-point where that band lies 0.10 eV higher. None gave a settled structure with those electrons localised in the gap. A DX centre isn't ruled out.", "With the Fermi level less than 1.05 eV above the valence-band top its energy is below zero, so it would form until it had pushed the Fermi level back."]}, "run_times": {"this_property": ["Our DFT code, r²SCAN single point (8 atoms, 75 k-points): 6 s on 4 vCPUs (AMD EPYC).", "Our DFT code, HSE06 single point with band energies (8 atoms, 75 k-points, bands at 4 k-points): 61 s on 16 vCPUs (AMD EPYC).", "Our DFT code, r²SCAN single point with band energies (8 atoms, 128 k-points, bands at 4 k-points): 9 s on 4 vCPUs (AMD EPYC).", "Our DFT code, r²SCAN DFPT Γ-point phonons, permittivity and Born charges with their ground state (8 atoms, 5×5×5 k-mesh, further k-points of its own for the field's response): 15 s on 16 vCPUs (AMD EPYC).", "pydefect, finite-size charge corrections, 8 runs: 2 to 3 s each on 4 vCPUs (AMD EPYC), summing to 20 s.", "Its runs, timed or not, include those on the perfect crystal, and any on an element, but not those behind its hull of competing phases."]}}